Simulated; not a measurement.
{"formula": "Ba2MnTaO6", "space_group": "I4/mmm", "property": "dielectric response", "method": {"name": "r²SCAN+U (U = 1.7 eV on Mn) finite displacements for the vibrations and the Born charges, by forces and Berry phases, and HSE06 perturbation theory for the electronic permittivity, at 0 K, in its magnetic order and averaged over that order's domains", "program": "dft", "known_error": "In our tests of this method on magnetic insulators in which HSE06 gave a value, most of them with a U, the electronic permittivity was typically 5% from the measured one (12 crystals, whose mean errors reached 10%), and the static one typically 7% (15, many measured at room temperature, whose mean errors reached 21%)."}, "notes": ["Perturbation theory here doesn't take r²SCAN with spin, so the electronic permittivity is HSE06's, on the same structure.", "The indices and the reflectance, at normal incidence, hold well below the gap and above the vibrations, and the polarisability is by Clausius and Mossotti's relation. A single permittivity is a mean over directions, and the single index and the reflectance follow from the mean electronic permittivity. The principal indices are listed lowest first, and the birefringence is their spread.", "Tensors have x along a and y in the plane of a and b, and a Born tensor is that of the atom at its site's listed position, with a row for each direction of the field. An element's sites are numbered in the structure's order.", "The listed frequencies are harmonic, at Γ and transverse, with each degenerate set given once. Stability away from Γ wasn't calculated.", "The values leave out spin–orbit coupling.", "The remaining notes are on the crystal's structure and ground state.", "In our tests on oxides, the gap in r²SCAN with a U missed measured ones by 0.5 eV on average, and was about as often too wide as too narrow.", "r²SCAN+U can choose the wrong magnetic order, or give one to a crystal that really has none."], "caution": "Some of these results are doubtful; see the notes after them.", "values": {"static_permittivity": 29.1, "electronic_permittivity": 4.72, "ionic_permittivity": 24.4, "refractive_index": 2.17, "principal_refractive_indices": [2.072, 2.219, 2.219], "birefringence": 0.147, "reflectance_below_the_gap": 0.136, "electronic_polarisability_Å3_per_formula_unit": 17.8, "static_permittivity_tensor": [[28.3, 0, 0], [0, 28.3, 0], [0, 0, 30.6]], "electronic_permittivity_tensor": [[4.93, 0, 0], [0, 4.93, 0], [0, 0, 4.29]], "born_charges_e": [{"site": "Ba", "mean": 2.78, "tensor": [[2.78, 0, 0], [0, 2.78, 0], [0, 0, 2.79]]}, {"site": "Mn", "mean": 4.17, "tensor": [[4.61, 0, 0], [0, 4.61, 0], [0, 0, 3.28]]}, {"site": "Ta", "mean": 7.29, "tensor": [[7.69, 0, 0], [0, 7.69, 0], [0, 0, 6.49]]}, {"site": "O1", "mean": -2.8, "tensor": [[-2.17, 0, 0], [0, -2.17, 0], [0, 0, -4.08]]}, {"site": "O2", "mean": -2.85, "tensor": [[-3.38, -1.69, 0], [-1.69, -3.38, 0], [0, 0, -1.8]]}], "infrared_active_frequencies_cm-1": [133, 136, 174, 234, 273, 290, 351, 518, 535], "permittivity_that_each_adds": [3.45, 0.96, 2.95, 12.2, 0.1, 2.0, 0.92, 0.37, 1.42], "other_optical_frequencies_cm-1": [111, 121, 127, 157, 262, 396, 425, 512, 545, 802], "highest_polar_longitudinal_frequency_cm-1": 736}, "structure": {"cell": {"a": 5.592, "c": 8.615}, "sites": [["Ba", "4d", 0, 0.5, 0.25], ["Mn", "2a", 0, 0, 0], ["Ta", "2b", 0, 0, 0.5], ["O", "4e", 0, 0, 0.2712], ["O", "8h", 0.2462, 0.2462, 0]], "relaxed_in": "r²SCAN+U (U = 1.7 eV on Mn)", "starting_structure": "a calculated one from the Materials Project"}, "ground_state": {"method": "r²SCAN+U", "program": "dft", "energy_above_hull_meV_per_atom": 2, "magnetic_order": "antiferromagnetic"}, "notes_on_the_results": {"notes": ["Of the 24.4 that the ions add to the mean permittivity, 12.2 comes from the vibration at 234 cm⁻¹ (kinetic energy 76% O and 23% Ta), 3.45 from that at 133 cm⁻¹ (52% Ba, 25% Ta and 23% O) and 2.95 from that at 174 cm⁻¹ (86% Mn and 11% O). The polar vibrations' mean frequency, weighted by what each adds and taken over inverse squares, is 201 cm⁻¹.", "The lowest optical vibration's kinetic energy is 100% Ba, and the highest one's 100% O.", "Where the gap without exact exchange is narrow or closed, as it is here, HSE06's electronic permittivity can be far off.", "The structure's symmetry forbids piezoelectricity.", "For comparison, the crystal was relaxed again and calculated wholly in PBEsol, with a U of 3.9 eV on Mn. Its volume there is 1.7% smaller. Its gap on the k-mesh is then 0.87 eV. That gives a mean electronic permittivity of 5.77 and a static one of 29.5, with the lowest vibration at 106 cm⁻¹. That relaxation, and any run in PBEsol with phonons or Berry phases, count in this record's times, but not in its values.", "The remaining notes are on the crystal's structure and ground state.", "In rougher runs, whose k-points may differ, another magnetic order lies only 1.7 meV per Mn above the one that is given, and has a gap in r²SCAN+U that is about 0.8 eV wider."]}, "run_times": {"this_property": ["r²SCAN+U finite-difference Γ-point phonons with their ground state (20 atoms, 96 k-points, spin-polarised): 3.3 min on 16 vCPUs (AMD EPYC).", "r²SCAN+U single point with Berry-phase polarisation, 16 runs (20 atoms, 245 k-points, spin-polarised): 16 to 67 s each on 16 vCPUs (AMD EPYC), summing to 10 min.", "HSE06 single point (20 atoms, 32 k-points, spin-polarised): 2.6 min on 16 vCPUs (AMD EPYC).", "HSE06 DFPT permittivity and Born charges with their ground state (20 atoms, 32 k-points, further k-points of its own for the field's response, spin-polarised): 3.9 min on 32 vCPUs (AMD EPYC).", "PBEsol+U single point, 5 runs (20 atoms, spin-polarised): from 9 s (32 k-points, light settings) to 22 s (150 k-points) on 4 vCPUs (AMD EPYC), summing to 70 s.", "PBEsol+U single point (20 atoms, 256 k-points, spin-polarised): 15 s on 16 vCPUs (AMD EPYC).", "PBEsol+U search for the lowest filling of the orbitals, 2 runs (20 atoms, 8 k-points, spin-polarised, light settings): 5 to 6 s each on 4 vCPUs (AMD EPYC).", "PBEsol+U relaxation (20 atoms, 72 k-points, spin-polarised, 6 steps): 13 s on 16 vCPUs (AMD EPYC).", "PBEsol+U single point with band energies, 3 runs (20 atoms, 150 k-points, spin-polarised): from 11 s (bands at 7 k-points) to 22 s (bands at 110 k-points) on 16 vCPUs (AMD EPYC), summing to 45 s.", "PBEsol+U DFPT Γ-point phonons, permittivity and Born charges with their ground state (20 atoms, 96 k-points, further k-points of its own for the field's response, spin-polarised): 2.5 min on 16 vCPUs (AMD EPYC).", "Together these used 7.5 vCPU-hours."]}}